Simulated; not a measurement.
{"formula": "Mg3In3Sn2", "space_group": "Pmmm", "property": "Bader charges", "method": {"name": "r²SCAN, with Bader's analysis of the density", "program": "our DFT code", "known_error": "In our tests on over 100 crystals, our DFT code's and VASP's mean charges of an element differed by 0.01 e in the median, and by about 0.3 e at most, in perchlorates, where our DFT code's match a calculation with all the electrons."}, "notes": ["Sites are numbered by element in the order of the structure's list, and are given only where an element's atoms differ by 0.05 e or more.", "A Bader charge is not an oxidation state: in a salt it's usually smaller, and in an alloy it also counts how the atoms share the space.", "Our own script averages the atoms' charges, and gives any maximum of the density on a bond between two like atoms of a non-metal or metalloid to those atoms.", "Electrons between the atoms, as in an electride, count as an atom's unless the density has a maximum there.", "The values leave out spin–orbit coupling.", "The remaining notes are on the crystal's structure and ground state.", "r²SCAN puts grey tin, the reference for Sn, about 0.1 eV per atom too far below white tin, the metal (against the real difference in Mehl et al., arXiv:2010.07168). So a metal's formation energy can be about 0.1 eV too high for each Sn atom, as our fit to measured intermetallics also finds, with a wide scatter. That changes its energy above the hull only where elemental Sn is a competing phase."], "values": {"mean_charges_e": {"Mg": 1.44, "In": -0.62, "Sn": -1.22}, "charges_of_unlike_sites_e": {"In1": -0.29, "In2": -0.79}, "mean_basin_volumes_Å3": {"Mg": 8.3, "In": 31.0, "Sn": 36.9}}, "structure": {"cell": {"a": 4.632, "b": 4.639, "c": 8.921}, "sites": [["Mg", "1a", 0, 0, 0], ["Mg", "1c", 0, 0, 0.5], ["Mg", "1f", 0.5, 0.5, 0], ["In", "1h", 0.5, 0.5, 0.5], ["In", "2r", 0, 0.5, 0.2413], ["Sn", "2s", 0.5, 0, 0.2389]], "relaxed_in": "r²SCAN", "starting_structure": "a calculated one from the Alexandria database"}, "ground_state": {"method": "r²SCAN", "program": "our DFT code", "energy_above_hull_meV_per_atom": 83, "magnetic_order": "none"}, "run_times": {"this_property": ["Our DFT code, r²SCAN single point with Bader charges (8 atoms, 448 k-points): 35 s on 4 vCPUs (Intel Xeon)."]}}